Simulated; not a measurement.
{"formula": "Tl5Cd2Cl12", "space_group": "C2/m", "property": "magnetic ground state among collinear orders", "method": {"name": "r²SCAN+rVV10", "program": "dft", "known_error": "On oxides and halides that come out as metals without a U in our tests, it told rightly whether a magnet has a net moment or is an antiferromagnet in 25 of 44, and gave moments to 32 of 38 that have no magnetic order. Its competing phases and elements may have used any of our builds. Put on one zero, their energies agreed within 0.13 meV per atom in nine of ten, but about one magnetic run in fifty ended in another state."}, "notes": ["The moments are spins alone, and a site's is that within a sphere whose radius is about 0.4 of its atom's shortest bond.", "A label such as Tl3 counts that element's sites, in the structure's order.", "The values with spin–orbit coupling rest on a further run, with no atom moved and the spins started along c. All the others leave it out.", "Without a U, r²SCAN+rVV10 can turn an insulating oxide or halide with moments into a metal.", "r²SCAN+rVV10 can give a metal moments that are too large, or that the real one lacks, and can choose the wrong order."], "caution": "Some of these results are doubtful; see the notes after them.", "values": {"magnetic_order": "ferromagnetic", "kind_of_order_is_decided_in_this_method": false, "net_moment_μB_per_formula_unit": 0.98, "magnetisation_T": 0.022, "site_moments_μB": {"Tl3": 0.14, "Cl3": 0.04, "Cl4": 0.08}, "spin_polarisation_at_fermi_level_percent": -65, "with_spin_orbit": {"net_spin_moment_μB_per_formula_unit": 0.98}, "without_it_on_the_same_k_points": {"net_spin_moment_μB_per_formula_unit": 0.98}, "list_of_orders": [{"order": "parallel spins", "energy_meV_per_magnetic_atom": 0}, {"order": "no moments", "energy_meV_per_magnetic_atom": 2.2}]}, "structure": {"cell": {"a": 16.554, "b": 7.805, "c": 8.786, "beta": 111.2}, "sites": [["Tl", "2a", 0, 0, 0], ["Tl", "4i", 0.2864, 0, 0.0994], ["Tl", "4i", 0.3144, 0, 0.6485], ["Cd", "4h", 0, 0.2589, 0.5], ["Cl", "4i", 0.0107, 0, 0.7019], ["Cl", "4i", 0.4923, 0, 0.2868], ["Cl", "8j", 0.1193, 0.2296, 0.0852], ["Cl", "8j", 0.168, 0.2584, 0.5989]], "relaxed_in": "r²SCAN+rVV10", "starting_structure": "a calculated one from the Alexandria database"}, "ground_state": {"method": "r²SCAN+rVV10", "program": "dft", "energy_above_hull_meV_per_atom": 64}, "notes_on_the_results": {"notes": ["By their coarse meshes of k-points, the list's energies can be several meV off.", "The polarisation is averaged over about 0.1 eV, and is negative since it favours the minority spin.", "The magnetic order is undecided, since the lowest states are too close to rank with confidence. One of them has no moments, and the values are for another.", "No state is clearly lower than this one, of those found from seven collinear starts. The list's distances and energies, per magnetic atom, are from rougher runs with fewer k-points, on the structure relaxed from parallel spins. With the two compared states relaxed and with the full k-points, the best other state lies 1.4 meV per magnetic atom higher. One rougher run, whose opposed spins are slight within the atomic spheres, ended 0.6 meV per magnetic atom below parallel spins, and isn't counted among the other states. The atoms that count as magnetic here are 2/5 of the Tl and 1/3 of the Cl.", "The majority spin has a gap of 1.65 eV, with the Fermi level within 0.05 eV of its lower edge.", "By the formula's charges, its Tl has a partly filled s shell, so in the real crystal those ions may split into two valences, and have no moments. In our tests the lowest forms of BaBiO₃, SrBiO₃ and BiO₂ had two Bi sites and no moments."]}}